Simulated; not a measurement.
{"formula": "LiErO2", "space_group": "I4_1/amd", "property": "surface energy and band edges", "of": {"face": "(1 0 1)", "termination": "Li, with O at 0.11 Å beneath it as cut"}, "method": {"name": "r²SCAN on a slab, with HSE06 for the band edges that are marked so", "program": "our DFT code", "known_error": "In our tests on ten faces, ionisation energies were on average 0.4 eV off in HSE06 and 0.8 in r²SCAN, and up to 1.1 and 1.7 too low (MgO), and seven faces' affinities 0.3 and 0.4 eV off on average, and up to 0.9 and 1.2; the surface energy is untested."}, "notes": ["The band edges are the crystal's own, and leave out the face's states in the gap.", "The band edges leave out the 4f levels of Er, which may really lie in the gap and set the ionisation energy or the affinity.", "The slab is bare and stoichiometric. A learned potential (PET-OMat) chose its cut and starting positions, from which r²SCAN relaxed it, with its middle held. A reconstruction may have been missed.", "The remaining notes are on the crystal's structure and ground state.", "A real form can lie above another if it is made at high pressure or temperature. DFT can also misrank two forms, as r²SCAN puts rutile above anatase, and hcp Co above bcc.", "Er is calculated as trivalent, with its 4f electrons held in the core, so their moment and levels are left out. Its PAW file is pslibrary's, regenerated with an added f projector that was set by agreement with VASP.", "The gap in r²SCAN is usually too narrow, but the 4f levels that are left out, above all Pr's and Tb's, can really lie inside a wide gap, and make the real one narrower still."], "caution": "Some of these results are doubtful; see the notes after them.", "values": {"surface_energy_J_per_m2": 0.98, "ionisation_energy_eV": 5.9, "electron_affinity_eV": 0.86, "ionisation_energy_hse06_eV": 6.61, "electron_affinity_hse06_eV": 0.66, "gap_at_face_eV": 4.55, "empty_surface_states_below_conduction_bottom_eV": 0.48, "tensile_surface_stress_averaged_over_directions_N_per_m": 0.5, "outer_atoms_move_out_from_slab_middle_A": {"Li": -0.32}}, "structure": {"origin_choice": 2, "cell": {"a": 4.384, "c": 10.214}, "sites": [["Li", "4a", 0, 0.75, 0.125], ["Er", "4b", 0, 0.25, 0.375], ["O", "8e", 0, 0.25, 0.1525]], "relaxed_in": "r²SCAN", "starting_structure": "a measured one from the Crystallography Open Database", "slab": {"atoms": 40, "thickness_A": 20.1, "surface_cell": {"a": 4.38, "b": 5.97, "gamma": 111.5}}}, "ground_state": {"method": "r²SCAN", "program": "our DFT code", "energy_above_hull_meV_per_atom": 18, "magnetic_order_without_4f_moments": "none"}, "notes_on_the_results": {"notes": ["The lowest of the face's empty states lies only 1.34 eV under the vacuum level, and so may reach well outside the face.", "The cut breaks 8.2 Er–O (2.21 Å) and 8.2 Li–O (2.21 Å) bonds per nm², besides 8.2 Li–O (2.83 Å) contacts, for the two new faces together.", "The remaining notes are on the crystal's structure and ground state.", "The crystal lies 18 meV per atom above another structure of this formula, one built by analogy with a form of LiDyO₂, in space group Pnma."]}, "run_times": {"this_property": ["The learned potential PET-OMat, first guess at the structure, which DFT may not use (8 atoms): 7 s on 4 vCPUs (Intel Xeon).", "The learned potential PET-OMat, screening and relaxations of candidate slabs, 3 runs (at most 128 atoms): from 65 s (1 face) to 3.6 min (12 faces) on 16 vCPUs, summing to 5.8 min.", "Our DFT code, r²SCAN relaxation in a fixed cell, 8 runs (cell with vacuum): from 8 s (24 atoms, 16 k-points, 5 steps) to 59 s (48 atoms, 8 k-points, 7 steps) on 16 vCPUs, summing to 2.8 min.", "Our DFT code, r²SCAN single point, 12 runs: from 6 s (8 atoms, 135 k-points) to 36 s (32 atoms, 15 k-points, cell with vacuum) on 4 vCPUs (Intel Xeon), summing to 3.9 min.", "Our DFT code, r²SCAN single point, 3 runs (cell with vacuum): from 11 s (48 atoms, 15 k-points) to 16 s (40 atoms, 25 k-points) on 16 vCPUs, summing to 40 s.", "Our DFT code, r²SCAN single point with band energies, 4 runs (cell with vacuum): from 10 s (32 atoms, 25 k-points, bands at 39 k-points) to 57 s (48 atoms, 15 k-points, bands at 32 k-points) on 16 vCPUs, summing to 2.0 min.", "Our DFT code, r²SCAN single point with band energies (8 atoms, 75 k-points, bands at 1 k-point): 4 s on 4 vCPUs (Intel Xeon).", "Our DFT code, HSE06 single point with band energies (8 atoms, 75 k-points, bands at 3 k-points): 32 s on 16 vCPUs (Intel Xeon).", "Our DFT code, HSE06 single point, 4 runs (9 k-points, cell with vacuum): from 31 s (24 atoms) to 3.6 min (32 atoms) on 16 vCPUs, summing to 8.8 min.", "Together these used 5.8 vCPU-hours.", "These runs were for 4 cuts of its faces together."]}}